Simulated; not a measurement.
{"formula": "Ag2B2Se3S", "space_group": "C2", "property": "Seebeck coefficient against doping and temperature", "of": {"carriers": "holes"}, "method": {"name": "Boltzmann equation at a constant relaxation time, on HSE06's bands with spin–orbit coupling, as our own script fitted them to its levels and r²SCAN's", "program": "The DFT code and BoltzTraP2 26.3.1", "known_error": "In our only tests with gaps over 1 eV in r²SCAN, on three oxides and TiCoSb, whose gaps reach 2.2 eV, it fell short of all 14 measured coefficients, typically by a third."}, "notes": ["BoltzTraP2 interpolated the bands from 470 k-points that symmetry leaves distinct, and misses further points near the edges by about 3 meV.", "Each mass is that of one parabolic band with as many holes and the same conductivity or Seebeck coefficient.", "The values without an axis are for grains of all orientations side by side. In so low a symmetry the axes are the conductivity's principal ones, which are found anew at each doping and temperature.", "While one sign of carrier conducts, the coefficient depends on how the relaxation time changes with energy, and not on its length. The second set of values has scattering in proportion to the density of states, which in doped crystals missed measurements by more, nearly always falling short, and sometimes had the wrong sign.", "Doping only moves the Fermi level in the static crystal's bands, which is crude at 10²¹ per cm³. Phonon drag and polarons are left out, and whether the crystal can be so doped or so heated isn't calculated.", "The remaining notes are on the crystal's structure and ground state.", "r²SCAN puts Cu's and Ag's filled d levels too high, so such a compound's gap is typically 0.6 to 1.1 eV too narrow, and can close."], "caution": "Some of these results are doubtful; see the notes after them.", "structure": {"cell": {"a": 10.327, "b": 5.816, "c": 5.63, "beta": 120.14}, "sites": [["Ag", "4c", 0.1112, 0, 0.8799], ["B", "4c", 0.1215, 0.4686, 0.3835], ["Se", "2a", 0, 0.6316, 0], ["Se", "4c", 0.2601, 0.2323, 0.3364], ["S", "2b", 0, 0.3084, 0.5]], "relaxed_in": "r²SCAN", "starting_structure": "a guess, made by putting other elements into a known structure and scaling its cell"}, "values": {"net_doping_per_cm3": [1e+18, 1e+19, 1e+20, 1e+21], "seebeck_coefficient_microvolt_per_K": {"300 K": [498, 315, 191, 91], "600 K": [695, 498, 312, 152], "900 K": [769, 571, 376, 194]}, "seebeck_coefficient_with_scattering_by_density_of_states_microvolt_per_K": {"300 K": [359, 167, 23, 32], "600 K": [518, 321, 140, 53], "900 K": [617, 419, 229, 92]}, "seebeck_coefficient_by_axis_microvolt_per_K": {"best conducting": {"300 K": [464, 280, 164, 91], "600 K": [673, 476, 296, 153], "900 K": [764, 566, 372, 195]}, "second": {"300 K": [544, 358, 217, 96], "600 K": [717, 520, 329, 158], "900 K": [780, 581, 385, 198]}, "third": {"300 K": [536, 351, 209, 82], "600 K": [703, 506, 313, 142], "900 K": [761, 563, 366, 183]}}, "conductivity_over_relaxation_time_1e18_per_ohm_m_s": {"300 K": [0.052, 0.5, 4.1, 29], "600 K": [0.033, 0.32, 3.1, 26], "900 K": [0.026, 0.26, 2.5, 23]}, "conductivity_over_relaxation_time_by_axis_1e18_per_ohm_m_s": {"best conducting": {"300 K": [0.087, 0.81, 5.7, 34], "600 K": [0.042, 0.41, 3.8, 31], "900 K": [0.031, 0.31, 3.0, 27]}, "second": {"300 K": [0.04, 0.4, 3.9, 33], "600 K": [0.034, 0.34, 3.3, 29], "900 K": [0.029, 0.29, 2.8, 26]}, "third": {"300 K": [0.029, 0.29, 2.7, 19], "600 K": [0.023, 0.22, 2.1, 17], "900 K": [0.018, 0.18, 1.7, 15]}}, "fermi_level_below_the_valence_band_top_eV": {"300 K": [-0.07, -0.01, 0.07, 0.17], "600 K": [-0.25, -0.13, 0.0, 0.15], "900 K": [-0.46, -0.28, -0.1, 0.1]}, "conductivity_mass_in_electron_masses": {"300 K": [0.54, 0.56, 0.69, 0.99], "600 K": [0.86, 0.87, 0.91, 1.1], "900 K": [1.1, 1.1, 1.1, 1.2]}, "seebeck_mass_in_electron_masses": {"300 K": [1.0, 1.1, 1.9, 3.2], "600 K": [2.4, 2.4, 2.6, 3.1], "900 K": [2.8, 2.8, 2.9, 3.0]}, "highest_power_factor_over_relaxation_time_1e10_W_per_m_K2_s": {"300 K": 24, "600 K": 59, "900 K": 85}, "doping_at_that_power_factor_per_cm3": {"300 K": 7e+20, "600 K": 1e+21, "900 K": 1e+21}, "seebeck_coefficient_at_that_power_factor_microvolt_per_K": {"300 K": 108, "600 K": 152, "900 K": 194}, "gap_of_these_bands_eV": 2.53}, "ground_state": {"method": "r²SCAN", "program": "dft", "energy_above_hull_meV_per_atom": 64, "magnetic_order": "none"}, "notes_on_the_results": {"notes": ["The bands are r²SCAN's, corrected by a fit to HSE06's own levels at 48 k-points. Near the edges the fit misses a point that is left out of it by about 4 meV, on average.", "The bands have a gap of 2.53 eV, against a gap of 2.04 eV in r²SCAN with spin–orbit coupling.", "Within 0.3 eV of their top, the valence bands have maxima at Γ (one valley), at a point near k = (0.83, 0, −0.44) (2 valleys, in one spin–orbit branch, 0.05 eV lower), at a point near k = (0, 0.64, 0) (2 valleys, in one spin–orbit branch, 0.08 eV lower), at a point near k = (0.43, 0.4, 0) (4 valleys, in one spin–orbit branch, 0.08 eV lower) and further off at other points. Here k is in the reciprocal axes of the conventional cell. Valleys with a barrier of under 15 meV between them count as one. Where the coupling parts the spins, a valley that is named for a point may lie beside it.", "The highest power factor is sought among the dopings of 10¹⁷ to 10²¹ per cm³ that give the coefficient the carriers' own sign, and leave the Fermi level within 0.5 eV of the gap. At 600 and 900 K it is still rising at one of those limits.", "The remaining notes are on the crystal's structure and ground state.", "The crystal's relaxation moved far from the starting structure."]}, "run_times": {"this_property": ["r²SCAN+SOC single point with band energies, 7 runs (8 atoms, 4×4×4 k-mesh): from 9 s (bands at 9 k-points) to 31 s (bands at 144 k-points) on 16 vCPUs (AMD EPYC), summing to 2.5 min.", "Gaussian-process model of a hybrid's correction to the bands, 3 runs: 2 to 4 s each on 4 vCPUs, summing to 9 s.", "HSE06+SOC single point with band energies, 2 runs (8 atoms, 3×3×3 k-mesh, light settings): 84 s (bands at 17 k-points) and 1.7 min (bands at 21 k-points) on 16 vCPUs (AMD EPYC).", "BoltzTraP2, band interpolation and Boltzmann transport (8 atoms, 10 bands, 470 irreducible k-points): 10 s on 4 vCPUs (AMD EPYC).", "BoltzTraP2, band interpolation and search for valleys (8 atoms, 10 bands, 470 irreducible k-points): 7 s on 4 vCPUs (AMD EPYC).", "Together these used 91 vCPU-minutes."]}}